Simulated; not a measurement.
{"material": "Hf0.5Zr0.5O2 with Mg on 3.12% of the cation sites and compensating vacancies on 1.56% of the O sites, as a (001) film at +2% biaxial strain", "series": ["Hf0.5Zr0.5O2 with 1 X on cation sites and 1 anion vacancy, in a cell of 32 formula units, as a (001) film at +2% strain: the element X changes", "Hf0.5Zr0.5O2 with 1 Mg on cation sites and 1 anion vacancy, in a cell of 32 formula units, as a (001) film: the strain changes", "Fluorite oxides with 1 Mg on cation sites and 1 anion vacancy, in a cell of 32 formula units, as a (001) film at +2% strain: the host changes", "Hf0.5Zr0.5O2 with n Mg on cation sites and n anion vacancies, in a cell of 32 formula units, as a (001) film at +2% strain: the number n changes"], "method": "Plane-wave PAW DFT in our DFT code, with static nuclei, in a neutral periodic cell of 32 formula units, Zr16Hf15MgO63. Structures were searched with the learned potential PET-MAD, which also proposed the steps, and relaxed on r²SCAN+rVV10's forces at the k-point (¼, ¼, ¼). Values in r²SCAN, PBEsol and LDA are each relaxed again in that functional, on its own lattice, and HSE06's are single points on the r²SCAN+rVV10 structures. Energies, gaps and charges are taken on four k-points that include Γ, after a search for lower electronic states, which also tries spin in the main method, and in the others if the gap is narrow. A gap is between the last filled and the first empty level there, a defect's included. The smooth cutoff is centred at 570 eV, or 510 eV in HSE06. The film is a bulk cell with no surfaces, whose plane is held at this strain from the same composition's stress-free polar phase (positive is tensile). It can stretch and shear out of that plane. The polar phase's long axis is a, its polar and spacer layers alternate along b, and its polar axis is c. Space groups are those of the pure oxides. The starting state was tested for a plateau by relaxing its atoms further, towards 0.001 eV/Å, and then its cell if they moved, and any fall of over 0.5 meV per formula unit was kept. The reversed states and any minimum on a route weren't tested so. The cations are in one fixed quasi-random arrangement. Coordinations are Hoppe's effective ones, with their weighted bond lengths. The dopants' and vacancies' sites aren't searched again in the reversed state, so it can differ in energy. Uniform reversal is a climbing elastic band on which the rows of anions along c are held in step, as is the ions' net shift along a and b. The atoms are otherwise free. A barrier is its top over the starting state. That top wasn't tested for a second unstable direction, so a lower way may lie beside it. The polarisation is half the charge that a reversal moves along c, by Berry phases. Those phases, and the images' and the reversed state's energies, are at (¼, ¼, ¼). The steepest slope is the field along c at which the band's own path would run downhill throughout. Nothing is relaxed in a field, so it only estimates the intrinsic coercive field. Real films switch by nuclei and moving walls, at lower fields. The free path holds no atoms, and its barrier depends on the cell's size. It was searched with PET-MAD, on which its way between the saddles rests. The other methods have only the saddle that is highest in the main one.", "known_errors": ["The checks against measurements give mean differences, for r²SCAN+rVV10 unless another method is named. Our marks were set beforehand. A value's is in brackets, and changes between compositions or stresses have to be within 50% of their size, with 80% going the right way.", "The polarisation by the tetragonal route, against spontaneous ones inferred from Y-doped HfO2 films: 12% off on 3 values (mark 20%). This met our marks.", "That polarisation, against √3 times the remanent one of (111) HfO2 films with Ce, Y or Zr: 2.1 times as large on 5 values (mark 20%); the changes are 46% off; 2 of 2 go the right way. This missed our marks. A remanent value counts only the part of a film that is polar and switches.", "The steepest slope of a uniform reversal's energy against its polarisation, on the route where it's least, against the coercive fields along c of (111) HfO2 films with Ce, Y or Zr: 7.7 times as large on 5 values (mark 50%). This missed our marks. Films switch by nuclei and moving walls.", "Barriers have no measured values. Other dopants weren't checked, nor the effects of vacancies or strain.", "VASP's r²SCAN+rVV10 differs by 4% on 22 barriers (of 74 meV per formula unit on average).", "In undoped crystals, on 24 barriers (of 106 meV per formula unit on average), the differences from the RPA are 5% for r²SCAN+rVV10, 7% for r²SCAN, 5% for PBEsol, 9% for LDA and 12% for HSE06.", "The free path is searched twice, the second time harder, and the lower sound one is kept. ", "Our DFT code warns that the Berry phases' mesh is coarse, but 2×2×4 k-points changed 15 polarisations by 0.3% at most.", "Another quasi-random arrangement of the dopants changed 48 uniform barriers by 11% on average, and 37 meV per formula unit at most."], "doubts": ["Some of these results are doubtful; see the notes after them."], "starting_state": {"r²SCAN+rVV10": {"a_b_c_A": [5.346, 5.139, 5.018], "angles_deg": [89.9, 90.0, 90.0], "volume_per_cation_site_A3": 34.47, "by_element": {"Mg": {"coordination": 5.1, "bond_A": 2.09, "bader_charge_e": 1.77}, "Hf": {"coordination": 6.6, "bond_A": 2.139, "bader_charge_e": 2.73}, "Zr": {"coordination": 6.5, "bond_A": 2.153, "bader_charge_e": 2.69}, "O": {"coordination": 3.3, "bond_A": 2.145, "bader_charge_e": -1.36}}, "mean_anion_shifts_from_fluorite_A": {"tetragonal_along_a": 0.369, "polar_along_c": 0.248, "antipolar_along_c": 0.256}, "mean_stress_in_the_plane_GPa": 8.0}, "gap_eV": {"r²SCAN+rVV10": 4.05, "HSE06": 5.21}}, "uniform_reversal": {"by the tetragonal structure": {"motion": "The threefold oxygens go back through their fluorite sites, and the same layers end polar.", "barrier_meV_per_formula_unit": {"r²SCAN+rVV10": 49.3, "HSE06": 50.6}, "polarisation_uC_per_cm2": {"r²SCAN+rVV10": 42.5, "r²SCAN": 39.8, "PBEsol": 43.4, "LDA": 46.6}, "reversed_state's_energy_meV_per_formula_unit": {"r²SCAN+rVV10": 9.7, "r²SCAN": 10.1, "PBEsol": 8.6, "LDA": 8.8}, "no_field": "In r²SCAN+rVV10, r²SCAN, PBEsol and LDA the band takes another way, or is too irregular for one.", "r²SCAN+rVV10": {"tetragonal_minimum": "none, so the band may pass by other structures", "note": "A structure on the way lies below both polar states, so they're only metastable against it.", "anions'_mean_travel_against_the_cations_A": 0.495, "effective_charge_of_an_anion_over_that_travel_e": -1.88, "images": {"charge_switched_uC_per_cm2": [0.0, 5.5, 11.7, 18.6, 25.9, 32.9, 38.4, 41.6, 44.3, 47.5, 46.4, 45.2, 43.5, 39.6, 48.4, 55.8, 63.2, 69.9, 75.4, 80.7, 85.0], "energy_meV_per_formula_unit": [0.0, 4.9, 15.8, 28.1, 37.9, 43.7, 47.1, 49.2, 48.6, 45.5, 40.9, 32.8, 12.4, -18.8, -6.1, 11.9, 23.8, 28.0, 23.7, 14.8, 9.7], "largest_force_left_eV_per_A": 0.07}}, "top": {"r²SCAN+rVV10": {"a_b_c_A": [5.346, 5.139, 5.02], "angles_deg": [90.4, 89.9, 90.0], "volume_per_cation_site_A3": 34.48, "by_element": {"Mg": {"coordination": 4.3, "bond_A": 2.048, "bader_charge_e": 1.77}, "Hf": {"coordination": 5.9, "bond_A": 2.123, "bader_charge_e": 2.73}, "Zr": {"coordination": 5.9, "bond_A": 2.138, "bader_charge_e": 2.69}, "O": {"coordination": 3.0, "bond_A": 2.128, "bader_charge_e": -1.36}}, "mean_anion_shifts_from_fluorite_A": {"tetragonal_along_a": 0.323, "polar_along_c": 0.004, "antipolar_along_c": 0.017}, "mean_stress_in_the_plane_GPa": 7.8}, "gap_eV": {"r²SCAN+rVV10": 4.4, "HSE06": 5.54}}}, "with the layers changing roles": {"motion": "The spacer layers turn polar as the polar ones turn into spacers. Halfway is the Pbcn structure, or the tetragonal one where the antipolar shift vanishes.", "barrier_meV_per_formula_unit": {"r²SCAN+rVV10": 17.2, "r²SCAN": 12.0, "PBEsol": 15.7, "LDA": 23.7}, "HSE06_along_the_band": {"about": "The r²SCAN+rVV10 top is image 10, where the start is 0. HSE06 was run on each inner image whose r²SCAN+rVV10 energy over the start is positive and exceeds 80% of HSE06's at that top, and its highest counts as its top. Its own path wasn't relaxed.", "energy_by_image_meV_per_formula_unit": {"1": 5.1, "2": 7.5, "3": -1.3, "9": -4.2, "10": 10.5, "11": 11.1, "the band's end": 11.5}}, "polarisation_uC_per_cm2": {"r²SCAN+rVV10": 43.0, "r²SCAN": 39.6, "PBEsol": 43.4, "LDA": 47.0}, "steepest_slope_as_a_field_there_and_back_MV_per_cm": {"r²SCAN+rVV10": [33.6, 22.2], "r²SCAN": [35.6, 25.3], "PBEsol": [35.6, 25.4], "LDA": [27.8, 21.8]}, "reversed_state's_energy_meV_per_formula_unit": {"r²SCAN+rVV10": 10.7, "r²SCAN": 10.1, "PBEsol": 11.4, "LDA": 13.4}, "antipolar_shift_near_halfway_A": {"r²SCAN+rVV10": 0.26, "r²SCAN": 0.27, "PBEsol": 0.26, "LDA": 0.26}, "r²SCAN+rVV10": {"note": "A structure on the way lies below both polar states, so they're only metastable against it.", "anions'_mean_travel_against_the_cations_A": 0.5, "effective_charge_of_an_anion_over_that_travel_e": -1.88, "images": {"charge_switched_uC_per_cm2": [0.0, 4.3, 9.4, 14.7, 18.4, 28.6, 38.7, 47.0, 50.7, 62.9, 76.9, 80.7, 86.0], "energy_meV_per_formula_unit": [0.0, 9.2, 15.4, 8.9, 3.2, -0.4, -33.4, -56.0, -29.1, 12.1, 17.1, 14.5, 10.7], "largest_force_left_eV_per_A": 0.08}}, "top": {"r²SCAN+rVV10": {"a_b_c_A": [5.346, 5.139, 5.042], "angles_deg": [90.2, 87.5, 90.0], "volume_per_cation_site_A3": 34.59, "by_element": {"Mg": {"coordination": 5.3, "bond_A": 2.122, "bader_charge_e": 1.77}, "Hf": {"coordination": 6.4, "bond_A": 2.126, "bader_charge_e": 2.73}, "Zr": {"coordination": 6.2, "bond_A": 2.134, "bader_charge_e": 2.69}, "O": {"coordination": 3.2, "bond_A": 2.133, "bader_charge_e": -1.36}}, "mean_anion_shifts_from_fluorite_A": {"tetragonal_along_a": 0.385, "polar_along_c": -0.198, "antipolar_along_c": 0.258}, "mean_stress_in_the_plane_GPa": 5.4}, "gap_eV": {"r²SCAN+rVV10": 4.12, "HSE06": 5.26}}}, "across the cation planes": {"motion": "The threefold oxygens go on through a plane of cations, by the Pbcm structure. That moves charge the opposite way to the other two routes.", "barrier_meV_per_formula_unit": {"r²SCAN+rVV10": 150.1, "r²SCAN": 167.5, "PBEsol": 150.8, "LDA": 140.1, "HSE06": 184.9}, "polarisation_uC_per_cm2": {"r²SCAN+rVV10": 69.3, "r²SCAN": 71.4, "PBEsol": 68.7, "LDA": 67.3}, "steepest_slope_as_a_field_there_and_back_MV_per_cm": {"r²SCAN+rVV10": [15.1, 15.2], "r²SCAN": [16.3, 16.3], "PBEsol": [15.4, 15.4], "LDA": [15.2, 15.2]}, "reversed_state's_energy_meV_per_formula_unit": {"r²SCAN+rVV10": 0.7, "r²SCAN": 0.7, "PBEsol": 0.5, "LDA": 0.3}, "r²SCAN+rVV10": {"anions'_mean_travel_against_the_cations_A": 0.736, "effective_charge_of_an_anion_over_that_travel_e": -2.06, "images": {"charge_switched_uC_per_cm2": [0.0, 8.3, 19.0, 33.4, 50.6, 69.4, 89.1, 106.3, 120.0, 130.2, 138.5], "energy_meV_per_formula_unit": [0.0, 8.6, 37.1, 83.4, 130.0, 149.9, 128.3, 80.9, 36.5, 9.5, 0.7], "largest_force_left_eV_per_A": 0.04}}, "top": {"r²SCAN+rVV10": {"a_b_c_A": [5.346, 5.139, 4.866], "volume_per_cation_site_A3": 33.42, "by_element": {"Mg": {"coordination": 5.0, "bond_A": 2.054, "bader_charge_e": 1.76}, "Hf": {"coordination": 6.4, "bond_A": 2.142, "bader_charge_e": 2.72}, "Zr": {"coordination": 6.2, "bond_A": 2.151, "bader_charge_e": 2.67}, "O": {"coordination": 3.2, "bond_A": 2.134, "bader_charge_e": -1.35}}, "mean_anion_shifts_from_fluorite_A": {"tetragonal_along_a": 0.354, "polar_along_c": 0.599, "antipolar_along_c": 0.599}, "mean_stress_in_the_plane_GPa": 9.1}, "gap_eV": {"r²SCAN+rVV10": 3.64, "HSE06": 4.8}}}}, "easiest_uniform_route": {"r²SCAN+rVV10": "with the layers changing roles"}, "lowest_free_path_found": {"search": "PET-MAD relaxed 14 paths, towards 3 reversed states. The one that was kept, by its r²SCAN+rVV10 top, began as the route with the layers changing roles, taken as a moving front. It has 2 high summits in PET-MAD, of which r²SCAN+rVV10 refined 1.", "barrier_meV_per_formula_unit": {"r²SCAN+rVV10": 16.6, "r²SCAN": 11.7, "PBEsol": 15.3, "LDA": 22.8}, "note": "Its rows of oxygen are in step at its top, as at a saddle of uniform reversal, though a single atom can lead the motion there.", "PET-MAD": {"deepest_well_on_the_way_under_both_polar_states_meV_per_formula_unit": 73}, "r²SCAN+rVV10": {"barrier_eV_per_cell": 0.53, "rows_of_oxygen_at_the_top": {"under a fifth of the way": 0, "on their way": 0, "over four fifths of the way": 16}}, "top": {"r²SCAN+rVV10": {"a_b_c_A": [5.346, 5.139, 5.041], "angles_deg": [90.2, 87.5, 90.0], "volume_per_cation_site_A3": 34.59, "by_element": {"Mg": {"coordination": 5.3, "bond_A": 2.123, "bader_charge_e": 1.77}, "Hf": {"coordination": 6.4, "bond_A": 2.125, "bader_charge_e": 2.73}, "Zr": {"coordination": 6.2, "bond_A": 2.136, "bader_charge_e": 2.69}, "O": {"coordination": 3.2, "bond_A": 2.133, "bader_charge_e": -1.36}}, "mean_anion_shifts_from_fluorite_A": {"tetragonal_along_a": 0.384, "polar_along_c": -0.198, "antipolar_along_c": 0.256}, "mean_stress_in_the_plane_GPa": 5.4}, "gap_eV": {"r²SCAN+rVV10": 4.13, "HSE06": 5.27}}}, "changes": {"from": "Hf0.5Zr0.5O2 with Mg on 3.12% of the cation sites and compensating vacancies on 1.56% of the O sites, as a (001) film at 0% biaxial strain", "the barrier to uniform reversal by the tetragonal structure, in meV per formula unit": {"r²SCAN+rVV10": -2.0, "HSE06": 2.0, "methods_agree_on_the_sign": "too close to tell among these, but there is no value in r²SCAN, PBEsol and LDA"}, "the barrier to uniform reversal with the layers changing roles, in meV per formula unit": "Not compared, as the two cases' bands pass by different structures halfway.", "the barrier to uniform reversal across the cation planes, in meV per formula unit": {"r²SCAN+rVV10": 4.2, "r²SCAN": 10.3, "PBEsol": 2.5, "LDA": -6.1, "HSE06": 11.6, "methods_agree_on_the_sign": "no"}, "the barrier on the lowest free path found, in meV per formula unit": {"r²SCAN+rVV10": -15.8, "r²SCAN": -21.0, "PBEsol": -14.5, "LDA": -9.7, "methods_agree_on_the_sign": "yes", "note": "The other case's record lists a doubt on this. The two paths lead to different reversed states, by different routes, which the methods can rank differently. The two paths differ in kind, as only one has its rows in step at its top."}, "the polarisation that reverses by the tetragonal structure, in μC/cm²": {"r²SCAN+rVV10": -7.2, "r²SCAN": -8.2, "PBEsol": -6.9, "LDA": -5.6, "methods_agree_on_the_sign": "yes"}, "the polarisation that reverses across the cation planes, in μC/cm²": {"r²SCAN+rVV10": 3.0, "r²SCAN": 3.9, "PBEsol": 2.7, "LDA": 1.3, "methods_agree_on_the_sign": "yes"}}, "r²SCAN+rVV10_structure_at_the_top_with_the_layers_changing_roles": {"cell_A": [[10.692, 0.0, 0.0], [0.0, 10.278, 0.0], [0.44, -0.035, 10.074]], "fractional_positions": {"Mg": "0.0334 0.0029 0.0349", "Hf": "0.0135 0.9954 0.5383; 0.9824 0.2587 0.7852; 0.0221 0.4850 0.5226; 0.9825 0.7636 0.2804; 0.2716 0.2633 0.5286; 0.2621 0.7653 0.5360; 0.4827 0.2417 0.2695; 0.4812 0.2608 0.7821; 0.5101 0.4882 0.0388; 0.5203 0.4878 0.5288; 0.4792 0.7569 0.2829; 0.7326 0.0162 0.7650; 0.7617 0.2592 0.0370; 0.7728 0.2660 0.5296; 0.7604 0.7536 0.0374", "Zr": "0.9841 0.2368 0.2632; 0.0088 0.4897 0.0404; 0.0028 0.7282 0.7522; 0.2301 0.9911 0.2827; 0.2252 0.0048 0.7776; 0.2595 0.2576 0.0374; 0.2372 0.5119 0.2672; 0.2318 0.4894 0.7871; 0.2622 0.7662 0.0284; 0.5212 0.9888 0.0269; 0.5099 0.9943 0.5346; 0.4821 0.7419 0.7672; 0.7342 0.9941 0.2794; 0.7371 0.5069 0.2761; 0.7344 0.4977 0.7871; 0.7609 0.7651 0.5385", "O": "0.1699 0.1066 0.1229; 0.0650 0.0941 0.3662; 0.1779 0.0983 0.6011; 0.0616 0.0957 0.8506; 0.1094 0.3655 0.1637; 0.1707 0.3884 0.4154; 0.1125 0.3584 0.6568; 0.1339 0.3539 0.9103; 0.1729 0.5981 0.0989; 0.0646 0.6007 0.3537; 0.1598 0.6141 0.6287; 0.0658 0.5856 0.8652; 0.1149 0.8573 0.1615; 0.1355 0.8602 0.4119; 0.1130 0.8663 0.6556; 0.1414 0.8644 0.9061; 0.4244 0.1506 0.1009; 0.3157 0.1547 0.3570; 0.4259 0.1571 0.6143; 0.3157 0.1573 0.8612; 0.3605 0.3855 0.1603; 0.4179 0.3705 0.4122; 0.3626 0.3958 0.6566; 0.3866 0.3946 0.9087; 0.4164 0.6443 0.1222; 0.3140 0.6602 0.3655; 0.4209 0.6521 0.6000; 0.3157 0.6529 0.8547; 0.3620 0.8920 0.1570; 0.3861 0.8913 0.4097; 0.3589 0.8902 0.6604; 0.4110 0.8730 0.9096; 0.6696 0.1009 0.1161; 0.5645 0.0923 0.3584; 0.6756 0.1016 0.5956; 0.5652 0.0992 0.8519; 0.6086 0.3602 0.1618; 0.6656 0.3821 0.4158; 0.6136 0.3617 0.6603; 0.6356 0.3628 0.9104; 0.6712 0.5934 0.1055; 0.5647 0.5986 0.3582; 0.6688 0.6071 0.6222; 0.5706 0.6023 0.8711; 0.6074 0.8512 0.1533; 0.6373 0.8604 0.4077; 0.6104 0.8682 0.6622; 0.6857 0.8910 0.9159; 0.9185 0.1528 0.1018; 0.8144 0.1535 0.3581; 0.9210 0.1529 0.6178; 0.8138 0.1624 0.8604; 0.8577 0.3877 0.1611; 0.9152 0.3711 0.4098; 0.8633 0.3978 0.6577; 0.8839 0.3943 0.9106; 0.9180 0.6492 0.1182; 0.8137 0.6620 0.3630; 0.9229 0.6502 0.5952; 0.8283 0.6690 0.8592; 0.8575 0.8852 0.1501; 0.8879 0.8944 0.4145; 0.8675 0.8886 0.6785"}}, "notes_on_the_results": {"doubts": ["In r²SCAN the band by the tetragonal structure doubles back, so its top (45.7 meV per formula unit) isn't counted as this route's barrier.", "In PBEsol the band by the tetragonal structure settled on another way than in r²SCAN+rVV10, so its top (48.7 meV per formula unit) isn't counted as this route's barrier.", "In LDA the band by the tetragonal structure falls into another phase, and has its top between two forms of that, so its top (48.9 meV per formula unit) isn't counted as this route's barrier.", "In r²SCAN+rVV10 the band with the layers changing roles passes through a structure 56 meV per formula unit below both polar states. The barrier that is given counts from the start, and the climb out of that structure is larger.", "On the route with the layers changing roles none of HSE06's inner points lies above the end, so it's given no barrier.", "In PET-MAD the free path passes through a structure 73 meV per formula unit below both polar states. The barrier that is given counts from the start, and the climb out of that structure is larger.", "The structure found as the free path's top lies no higher than an end of its path in HSE06 (10.3 meV per formula unit), so it's no top there, and isn't given as a barrier."]}, "run_times": ["tighter r²SCAN+rVV10 relaxations of the phases in our DFT code, 5 runs (95 atoms): 101 to 176 s each on 8 vCPUs (AMD EPYC, Intel Xeon).", "one route's r²SCAN+rVV10 relaxations and elastic bands in our DFT code, with starts and steps from PET-MAD, 3 runs (95 atoms): 918 to 1,896 s each on 8 vCPUs (AMD EPYC, Intel Xeon).", "a search for paths with PET-MAD, and its r²SCAN+rVV10 saddles in our DFT code, 2 runs (95 atoms): 1,395 to 2,474 s each on 16 vCPUs (Intel Xeon).", "r²SCAN+rVV10 single points in our DFT code, with a search for lower electronic states and Bader charges (95 atoms): 4,815 s on 8 vCPUs (Intel Xeon).", "the phases, bands and saddle relaxed again in r²SCAN, in our DFT code, with steps from PET-MAD (95 atoms): 8,678 s on 8 vCPUs (Intel Xeon).", "tighter r²SCAN relaxations of the phases in our DFT code (95 atoms): 308 s on 8 vCPUs (Intel Xeon).", "r²SCAN single points in our DFT code, with a search for lower electronic states (95 atoms): 1,091 s on 8 vCPUs (Intel Xeon).", "the phases, bands and saddle relaxed again in PBEsol, in our DFT code, with steps from PET-MAD (95 atoms): 2,084 s on 8 vCPUs (AMD EPYC).", "tighter PBEsol relaxations of the phases in our DFT code (95 atoms): 172 s on 8 vCPUs (AMD EPYC).", "PBEsol single points in our DFT code, with a search for lower electronic states (95 atoms): 202 s on 8 vCPUs (Intel Xeon).", "the phases, bands and saddle relaxed again in LDA, in our DFT code, with steps from PET-MAD (95 atoms): 6,169 s on 8 vCPUs (Intel Xeon).", "tighter LDA relaxations of the phases in our DFT code (95 atoms): 173 s on 8 vCPUs (AMD EPYC).", "LDA single points in our DFT code, with a search for lower electronic states (95 atoms): 90 s on 8 vCPUs (AMD EPYC).", "HSE06 single points in our DFT code, with a search for lower electronic states (95 atoms): 2,302 s on 16 vCPUs (AMD EPYC).", "r²SCAN+rVV10 single points in our DFT code, with a search for lower electronic states and Berry phases (95 atoms): 2,875 s on 8 vCPUs (AMD EPYC).", "r²SCAN single points in our DFT code, with a search for lower electronic states and Berry phases (95 atoms): 3,509 s on 8 vCPUs (Intel Xeon).", "PBEsol single points in our DFT code, with a search for lower electronic states and Berry phases (95 atoms): 729 s on 8 vCPUs (AMD EPYC).", "LDA single points in our DFT code, with a search for lower electronic states and Berry phases (95 atoms): 679 s on 8 vCPUs (AMD EPYC).", "HSE06 single points in our DFT code, with a search for lower electronic states, 2 runs (95 atoms): 14 to 59 s each on one H100."]}